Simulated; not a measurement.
{"material": "amorphous SiO₂/largely crystalline HfO₂ with an oxide layer of 50% In and 50% Zr", "family": "dipole layers between amorphous silica and largely crystalline hafnia", "design": {"dopant": "Zr", "codopant": "In", "share": 50}, "added_cations_1e14_per_cm2": {"In": 3.63, "Zr": 3.63}, "method": "Learned potentials made this structure. NEP89 quenched the two films, and PET-MAD relaxed them, and then, with every mass set to 25 u, melted the middle of the stack at 5000 K, held it at 3200 K for 4.5 ps, cooled it to 1400 K in 9 ps and then to 100 K, and relaxed it. r²SCAN at 500 eV (PAW, Γ point, dipole correction) then relaxed it for up to 12 steps, towards 0.12 eV/Å. Atoms tagged 0 stayed where the potentials put them, and those tagged 2 moved as one body. The undoped stacks' and crystalline oxides' values were calculated beforehand in the DFT code, with the same PAW files. A threshold shift is the vacuum step of a blank, which is the same stack with a layer of HfO₂, less this stack's.", "check_against_measurements": "This method missed its check: for six elements, differences between mean shifts were 0.32 V off, where 0.25 was allowed and predicting no change gives 0.44. That supports a large change's direction, and not its size. The other quantities are unchecked. No measured shift was compared for In. No measured shift was compared for Zr.", "limits": "There is no silicon channel, gate metal or fixed charge, and the layer was put at the interface by hand. The potentials have no explicit long-range electrostatics. PET-MAD's energies favour large dipoles more than r²SCAN's do, so it probably exaggerates differences between layers. The slab's free faces can set its gap. The melt's height is fixed by an assumed volume for each oxide, which the added thickness mostly repeats.", "note": "This is one small glass. Its step scatters from glass to glass by 0.6 to 1.2 V, depending on the layer, so only the mean of many is a prediction. A state's shares are as the DFT code divides it among the atoms, and another division would give other shares.", "zero_of_the_shifts": "The blank only adds HfO₂ to HfO₂, which should shift nothing, yet its vacuum step lies 0.26 ± 0.05 V from that of the stack with no layer, for an unknown cause. So the zero of these shifts is unsure by about that much, and those from the blank were mostly more negative than the measured ones. This layer's mean shift is negative from the blank and positive from the stack with no layer, so the calculation doesn't show which way it moves a threshold.", "threshold_shift_of_all_cells_V": {"mean": -0.121, "standard_error": 0.066, "cells": 128, "mean_from_the_stack_with_no_layer": 0.144}, "r2SCAN": {"vacuum_step_hafnia_less_silica_eV": -1.512, "slab_gap_eV": 3.352, "highest_filled_state_shares": {"O": 0.95, "Si": 0.02, "Hf": 0.01, "Zr": 0.0, "In": 0.01}, "lowest_empty_state_shares": {"O": 0.53, "Si": 0.03, "Hf": 0.08, "Zr": 0.05, "In": 0.3}, "threshold_shift_V": -0.096, "largest_force_left_eV_per_angstrom": 0.119, "dopants": {"In": {"effective_coordination_number": 4.89, "oxygen_bond_angstrom": 2.141, "share_of_its_oxygens_on_Si": 0.53, "share_of_its_oxygens_on_Hf": 0.47}, "Zr": {"effective_coordination_number": 5.11, "oxygen_bond_angstrom": 2.073, "share_of_its_oxygens_on_Si": 0.25, "share_of_its_oxygens_on_Hf": 0.8}}, "Si_O_Si_bridges": 39, "oxygens_on_one_Si": 18, "O_O_bonds": 0}, "structure_from_the_learned_potentials": {"cell_angstrom": [10.5, 10.5, 29.0], "elements": "O O O Si O Si O Si O O O Si Si O Si O Si O O Si O O O Si Si O O O Si Si O Si O Si O Si O Si O Si O O Si O Si O O O O Si O O O O O O O O O O Si O Si O Si O O O O O Si O Hf Hf O Hf O O O O O O Hf O Hf Hf O Hf O Hf O O O O O Hf Hf Hf O O Hf O Hf O O O O Hf Hf O O O Hf O O O Hf O O Hf O O O Hf O O O O O O Hf O Hf O O O Hf O O Hf O O Hf O Zr O O O Zr O In Zr O In O O O O O Zr In O O O In O", "tags": "1110100110100011111010010000001110010101011001001011010100111100100011102221121221221211112211121112121211212121221211222122212121112122121212211111111111111111111111", "positions_angstrom": [[2.832, 5.76, 10.017], [0.179, 2.629, 11.341], [4.362, 0.569, 9.772], [3.048, 6.274, 8.466], [5.831, 5.799, 9.863], [3.704, 4.766, 6.001], [3.866, 1.414, 7.512], [1.214, 9.696, 13.838], [8.283, 9.282, 11.577], [5.513, 8.206, 5.386], [6.986, 5.363, 12.218], [8.765, 9.824, 6.319], [5.03, 0.634, 8.328], [2.208, 0.648, 5.562], [9.811, 8.766, 11.424], [1.012, 0.798, 14.268], [5.658, 7.229, 9.044], [6.45, 0.455, 11.047], [8.372, 1.735, 9.871], [8.962, 6.721, 6.51], [9.812, 7.196, 11.751], [8.94, 5.704, 7.79], [10.147, 10.12, 5.475], [1.195, 4.857, 13.677], [7.987, 1.631, 8.306], [7.657, 6.452, 5.54], [0.04, 3.918, 8.947], [5.44, 9.821, 7.437], [5.764, 9.775, 5.83], [8.961, 4.293, 8.586], [2.013, 10.293, 10.079], [6.708, 9.356, 11.23], [0.165, 1.256, 9.015], [3.611, 1.467, 5.911], [2.461, 5.691, 5.398], [2.951, 1.074, 10.407], [8.666, 0.412, 7.509], [8.54, 5.846, 16.307], [1.766, 6.825, 7.645], [0.726, 10.235, 9.113], [6.324, 6.992, 7.584], [8.186, 4.61, 9.977], [3.151, 5.466, 11.603], [6.371, 1.542, 8.378], [6.106, 6.777, 5.978], [6.263, 3.181, 10.84], [8.414, 3.063, 7.656], [5.112, 5.533, 5.575], [10.265, 9.169, 9.904], [1.471, 6.856, 6.036], [6.311, 8.444, 9.922], [7.974, 2.03, 12.436], [4.819, 0.511, 5.234], [9.207, 4.348, 16.751], [8.879, 8.308, 6.915], [3.645, 3.944, 11.945], [3.632, 4.993, 7.622], [3.628, 3.132, 5.589], [10.093, 4.525, 13.59], [1.727, 3.324, 13.897], [7.239, 1.856, 10.998], [5.878, 8.886, 12.513], [1.202, 9.896, 5.981], [1.726, 8.403, 5.501], [6.746, 4.76, 10.709], [1.096, 9.805, 7.585], [4.09, 7.516, 8.665], [7.354, 10.024, 5.502], [7.341, 6.329, 17.342], [2.281, 2.433, 9.766], [0.64, 2.621, 9.808], [10.402, 6.494, 5.768], [4.123, 9.478, 23.332], [9.38, 9.474, 23.344], [5.27, 0.726, 23.766], [2.644, 9.524, 19.436], [3.53, 2.461, 15.681], [0.343, 2.474, 21.947], [10.154, 1.339, 16.723], [5.595, 5.977, 21.946], [5.266, 4.228, 23.761], [2.031, 7.702, 19.959], [4.119, 5.975, 23.331], [8.126, 2.474, 21.761], [5.571, 0.226, 17.553], [1.461, 0.726, 22.229], [5.405, 3.612, 13.966], [0.143, 0.842, 18.59], [1.488, 2.577, 18.081], [7.166, 5.928, 19.359], [0.346, 9.475, 21.948], [8.121, 5.977, 21.76], [1.733, 0.818, 20.073], [4.457, 1.825, 18.363], [5.077, 6.487, 18.852], [1.456, 7.724, 22.225], [4.924, 3.479, 16.914], [2.913, 2.661, 19.502], [7.141, 7.744, 20.145], [2.83, 0.73, 23.704], [3.57, 2.588, 13.345], [0.023, 7.72, 23.759], [3.049, 6.12, 19.08], [5.265, 7.726, 23.762], [1.607, 5.8, 14.929], [6.727, 0.671, 20.187], [8.084, 0.726, 23.722], [1.262, 7.144, 16.259], [4.12, 2.475, 23.333], [1.712, 10.282, 17.735], [2.868, 5.972, 21.742], [6.31, 1.866, 16.072], [1.457, 4.224, 22.226], [2.874, 9.486, 21.744], [8.609, 2.258, 14.77], [5.601, 9.478, 21.952], [7.467, 2.464, 19.604], [6.614, 4.184, 20.206], [2.826, 4.227, 23.7], [9.378, 2.471, 23.343], [0.341, 5.972, 21.943], [7.63, 0.9, 18.015], [8.08, 7.726, 23.717], [6.711, 4.226, 22.243], [0.022, 4.222, 23.761], [9.798, 6.85, 16.4], [2.873, 2.473, 21.743], [1.63, 4.261, 20.061], [2.826, 7.728, 23.694], [6.659, 8.968, 17.802], [7.746, 9.531, 19.481], [9.402, 2.567, 19.012], [9.375, 5.972, 23.342], [2.78, 9.408, 13.526], [8.079, 4.225, 23.717], [8.13, 9.483, 21.761], [8.377, 2.392, 16.727], [0.027, 0.723, 23.764], [9.653, 9.784, 19.225], [6.715, 0.727, 22.246], [4.195, 6.403, 12.411], [5.6, 2.476, 21.953], [6.71, 7.727, 22.244], [5.033, 5.318, 16.179], [5.259, 7.442, 16.967], [3.106, 1.264, 11.993], [4.447, 9.712, 18.934], [0.924, 8.748, 15.119], [4.664, 9.352, 14.004], [1.369, 5.76, 17.885], [10.133, 2.305, 13.236], [0.066, 4.416, 18.603], [0.217, 9.541, 12.562], [1.783, 1.445, 16.162], [5.317, 7.577, 14.907], [1.676, 5.564, 12.324], [6.878, 3.462, 17.871], [3.164, 7.431, 17.364], [7.822, 5.838, 14.824], [6.642, 2.101, 14.047], [8.804, 5.999, 12.97], [5.117, 0.9, 13.722], [4.758, 9.733, 16.075], [3.786, 4.22, 18.53], [5.503, 5.754, 13.911], [9.115, 5.428, 19.294]]}, "structure_after_r2SCAN": {"cell_angstrom": [10.5, 10.5, 29.0], "elements": "O O O Si O Si O Si O O O Si Si O Si O Si O O Si O O O Si Si O O O Si Si O Si O Si O Si O Si O Si O O Si O Si O O O O Si O O O O O O O O O O Si O Si O Si O O O O O Si O Hf Hf O Hf O O O O O O Hf O Hf Hf O Hf O Hf O O O O O Hf Hf Hf O O Hf O Hf O O O O Hf Hf O O O Hf O O O Hf O O Hf O O O Hf O O O O O O Hf O Hf O O O Hf O O Hf O O Hf O Zr O O O Zr O In Zr O In O O O O O Zr In O O O In O", "tags": "1110100110100011111010010000001110010101011001001011010100111100100011102221121221221211112211121112121211212121221211222122212121112122121212211111111111111111111111", "positions_angstrom": [[2.763, 5.783, 9.981], [0.196, 2.644, 11.309], [4.323, 0.548, 9.759], [3.048, 6.274, 8.466], [5.764, 5.716, 9.809], [3.704, 4.766, 6.001], [3.866, 1.414, 7.512], [1.051, 9.884, 13.728], [8.177, 9.159, 11.633], [5.513, 8.206, 5.386], [6.897, 5.326, 12.17], [8.765, 9.824, 6.319], [5.03, 0.634, 8.328], [2.208, 0.648, 5.562], [9.736, 8.804, 11.353], [0.846, 0.99, 14.123], [5.641, 7.172, 9.028], [6.462, 0.381, 10.879], [8.388, 1.742, 9.864], [8.962, 6.721, 6.51], [9.836, 7.23, 11.661], [8.94, 5.704, 7.79], [10.147, 10.12, 5.475], [1.035, 5.009, 13.582], [7.987, 1.631, 8.306], [7.657, 6.452, 5.54], [0.04, 3.918, 8.947], [5.44, 9.821, 7.437], [5.764, 9.775, 5.83], [8.961, 4.293, 8.586], [1.95, 10.298, 10.082], [6.64, 9.302, 11.178], [0.155, 1.286, 8.964], [3.611, 1.467, 5.911], [2.461, 5.691, 5.398], [2.913, 1.071, 10.383], [8.666, 0.412, 7.509], [8.284, 6.166, 16.161], [1.766, 6.825, 7.645], [0.682, 10.26, 9.086], [6.324, 6.992, 7.584], [8.141, 4.578, 9.959], [3.068, 5.534, 11.557], [6.371, 1.542, 8.378], [6.106, 6.777, 5.978], [6.237, 3.116, 10.878], [8.414, 3.063, 7.656], [5.112, 5.533, 5.575], [10.14, 9.247, 9.838], [1.471, 6.856, 6.036], [6.335, 8.352, 9.892], [7.928, 1.901, 12.406], [4.819, 0.511, 5.234], [8.946, 4.683, 16.628], [8.879, 8.308, 6.915], [3.524, 4.001, 11.866], [3.632, 4.993, 7.622], [3.628, 3.132, 5.589], [9.945, 4.672, 13.434], [1.586, 3.495, 13.869], [7.222, 1.783, 10.955], [5.691, 8.934, 12.4], [1.202, 9.896, 5.981], [1.726, 8.403, 5.501], [6.69, 4.704, 10.672], [1.096, 9.805, 7.585], [4.09, 7.516, 8.665], [7.354, 10.024, 5.502], [7.094, 6.682, 17.184], [2.277, 2.428, 9.718], [0.644, 2.628, 9.778], [10.402, 6.494, 5.768], [3.839, 9.899, 23.15], [9.096, 9.894, 23.162], [4.986, 1.146, 23.584], [2.398, 9.912, 19.299], [3.362, 2.579, 15.571], [0.06, 2.894, 21.766], [9.902, 1.631, 16.555], [5.311, 6.398, 21.765], [4.982, 4.649, 23.579], [1.789, 8.092, 19.758], [3.835, 6.396, 23.149], [7.842, 2.894, 21.579], [5.322, 0.571, 17.355], [1.177, 1.146, 22.048], [5.164, 3.813, 13.969], [-0.12, 1.182, 18.435], [1.214, 2.94, 17.9], [6.895, 6.339, 19.207], [0.062, 9.896, 21.767], [7.837, 6.398, 21.578], [1.466, 1.225, 19.903], [4.218, 2.172, 18.233], [4.824, 6.84, 18.696], [1.172, 8.145, 22.044], [4.69, 3.78, 16.719], [2.647, 3.045, 19.304], [6.852, 8.16, 19.974], [2.546, 1.151, 23.523], [3.407, 2.7, 13.288], [-0.261, 8.14, 23.577], [2.793, 6.479, 18.886], [4.981, 8.146, 23.581], [1.37, 5.996, 14.82], [6.436, 1.076, 20.017], [7.8, 1.146, 23.541], [1.024, 7.388, 16.094], [3.836, 2.896, 23.152], [1.461, 10.634, 17.595], [2.585, 6.392, 21.56], [6.145, 2.105, 15.901], [1.173, 4.644, 22.045], [2.591, 9.907, 21.562], [8.408, 2.678, 14.642], [5.317, 9.899, 21.77], [7.192, 2.855, 19.432], [6.34, 4.583, 20.02], [2.542, 4.647, 23.518], [9.094, 2.892, 23.162], [0.057, 6.393, 21.762], [7.4, 1.224, 17.886], [7.796, 8.147, 23.535], [6.427, 4.647, 22.061], [-0.261, 4.643, 23.58], [9.543, 7.158, 16.195], [2.589, 2.894, 21.561], [1.387, 4.65, 19.883], [2.543, 8.148, 23.513], [6.412, 9.339, 17.642], [7.492, 9.942, 19.32], [9.13, 2.906, 18.833], [9.091, 6.392, 23.161], [2.607, 9.531, 13.457], [7.796, 4.645, 23.535], [7.846, 9.904, 21.579], [8.144, 2.711, 16.583], [-0.257, 1.143, 23.582], [9.406, 10.133, 19.092], [6.431, 1.147, 22.064], [4.113, 6.485, 12.331], [5.316, 2.896, 21.771], [6.426, 8.147, 22.062], [4.8, 5.611, 16.015], [5.015, 7.838, 16.828], [3.036, 1.3, 11.968], [4.173, 10.019, 18.699], [0.687, 9.018, 15.033], [4.509, 9.571, 13.856], [1.065, 6.129, 17.763], [9.971, 2.458, 13.153], [-0.207, 4.762, 18.451], [0.093, 9.665, 12.448], [1.53, 1.723, 16.018], [5.153, 7.845, 14.801], [1.596, 5.669, 12.247], [6.598, 3.778, 17.673], [2.919, 7.688, 17.143], [7.595, 6.096, 14.665], [6.499, 2.371, 13.887], [8.66, 6.153, 12.845], [5.056, 1.081, 13.584], [4.518, 9.994, 15.925], [3.496, 4.578, 18.278], [5.381, 5.964, 13.882], [8.833, 5.756, 19.14]]}, "run_times": ["melt and quench of 2 cells with the learned potential PET-MAD, 64 runs (166 atoms): 2,356 to 4,833 s each on 4 vCPUs (AMD EPYC, Intel Xeon).", "r²SCAN relaxation, 128 runs (166 atoms): 92 to 1,070 s each on 16 vCPUs (AMD EPYC, Intel Xeon).", "HSE06 single point, 4 runs (166 atoms): 469 to 972 s each on 16 vCPUs (AMD EPYC, Intel Xeon)."]}